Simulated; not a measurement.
{"material": "monolayer h-BN on Ir(111)", "family": "monolayer boron nitride on conductors", "design": {"channel": "h-BN", "contact": "Ir", "face": null}, "system": "monolayer h-BN on Ir(111)", "channel": "h-BN", "contact": "Ir", "contact_structure": "fcc", "contact_face": "(111)", "method": "One unstrained sheet on a slab of the contact, relaxed in r²SCAN+rVV10 by our DFT code, with 0.1 eV of Gaussian smearing, from a structure that the learned potential PET-MAD had chosen and relaxed. The free sheet's HSE06 band edges, with spin–orbit shifts from r²SCAN in VASP, are placed by the electrostatic potential at the sheet's innermost atoms. The values are the cells' weighted mean.", "check_against_measurements": {"summary": "Against published spectra on nine clean conductors (graphite, and faces of Cu, Ni, Pt, Ir, Rh and Ru, such as those of Fernandez et al.), the hole barriers were all too low, by 0.49 eV on average. The change from one contact to another was 0.40 eV off (root mean square), against 0.93 for predicting no change, or 0.39 against 0.52 without Ni. Rh counts at the upper of its two bands, and Ru at an upper band that was read by eye from a figure of Brugger et al. (2008). With the value that they state, the change is 1.14 eV off, against 1.44. A tenth measured contact gave no result. The other properties, the metallic compounds and the layered conductors but graphite weren't compared. These figures are from single relaxations, with no second start close to the contact.", "properties": {"hole barrier": {"bar": "missed, with an error in a change of 1.14 eV if Ru counts at its source's own value, against a bar of 0.40 and 1.44 for predicting no change, though the least resolved change rests on the 0.40 eV that its upper band gives", "least_change_taken_as_resolved": "0.4 eV"}}}, "known_limit": "A grown sheet's large moiré, with its tightly and loosely bound regions, isn't represented. Free h-BN's calculated conduction edge lies at Γ and near the vacuum level, so it is probably a diffuse state outside the sheet, which a contact would move. It was shifted rigidly all the same. The barrier to the sheet's own band at K is about 0.5 eV higher.", "limits": "This is an ideal, clean and static contact to an undoped sheet, unlike a metal that is evaporated straight onto one. The free sheet's edges are moved rigidly, which leaves out the contact's screening of the gap and the mixing of their states. Barriers read from transistors can be far lower. Only pure Fe, Co and Ni have spin, and no charge density wave is looked for, though a contact's free top layer can relax into one. The sheet can shift one thin slab's work function by up to about 0.3 eV.", "definitions": "The electron barrier is the sheet's conduction edge less the Fermi level, and the hole barrier the Fermi level less its valence edge. The spacing is between the two facing planes of atoms. The work of separation parts the two without letting either relax.", "free_sheet": {"structure": "honeycomb", "lattice_A": [2.499, 2.499], "ionisation_energy_eV": 6.576, "electron_affinity_eV": 0.955}, "values": {"electron_barrier_eV": 3.711, "hole_barrier_eV": 1.91, "work_function_of_slab_underside_eV": 5.634, "vacuum_level_change_on_adding_sheet_eV": -0.856, "rigid_work_of_separation_J_per_m2": 0.464, "spacing_between_outer_planes_A": 3.415}, "cells": [{"contact_thickness": "4 planes", "contact_strains": [0.0048, 0.0048], "area_A2": 102.79, "weight": 0.5, "values": {"electron_barrier_eV": 3.712, "hole_barrier_eV": 1.909, "work_function_of_slab_underside_eV": 5.627, "vacuum_level_change_on_adding_sheet_eV": -0.848, "rigid_work_of_separation_J_per_m2": 0.465, "spacing_between_outer_planes_A": 3.407}, "largest_force_eV_per_A": 0.009, "structure_from_learned_potential": {"cell_A": [[-1.25, -10.823, 0.0], [8.748, -6.494, 0.0], [0.0, 0.0, 24.109]], "symbols": ["B", "N", "B", "N", "B", "N", "B", "N", "B", "N", "B", "N", "B", "N", "B", "N", "B", "N", "B", "N", "B", "N", "B", "N", "B", "N", "B", "N", "B", "N", "B", "N", "B", "N", "B", "N", "B", "N", "Ir", "Ir", "Ir", "Ir", "Ir", "Ir", "Ir", "Ir", "Ir", "Ir", "Ir", "Ir", "Ir", "Ir", "Ir", "Ir", "Ir", "Ir", "Ir", "Ir", "Ir", "Ir", "Ir", "Ir", "Ir", "Ir", "Ir", "Ir", "Ir", "Ir", "Ir", "Ir", "Ir", "Ir", "Ir", "Ir", "Ir", "Ir", "Ir", "Ir", "Ir", "Ir", "Ir", "Ir", "Ir", "Ir", "Ir", "Ir", "Ir", "Ir", "Ir", "Ir", "Ir", "Ir", "Ir", "Ir", "Ir", "Ir", "Ir", "Ir", "Ir", "Ir", "Ir", "Ir"], "positions_A": [[1.501, -21.835, 17.087], [1.502, -20.392, 17.101], [0.253, -19.671, 17.085], [0.252, -18.227, 17.083], [-0.998, -17.506, 17.081], [-0.999, -16.064, 17.096], [5.251, -24.0, 17.092], [5.251, -22.557, 17.109], [4.001, -21.836, 17.094], [4.002, -20.393, 17.099], [2.752, -19.672, 17.093], [2.751, -18.228, 17.104], [1.502, -17.506, 17.09], [1.502, -16.063, 17.105], [0.251, -15.342, 17.092], [0.252, -13.899, 17.102], [-0.997, -13.177, 17.089], [-0.998, -11.733, 17.1], [6.5, -21.835, 17.093], [6.501, -20.392, 17.094], [5.251, -19.672, 17.081], [5.25, -18.228, 17.08], [4.0, -17.506, 17.089], [4.001, -16.064, 17.104], [2.752, -15.343, 17.091], [2.752, -13.899, 17.083], [1.501, -13.178, 17.085], [1.501, -11.735, 17.099], [0.252, -11.013, 17.096], [0.253, -9.57, 17.102], [-0.998, -8.849, 17.089], [-0.998, -7.406, 17.092], [6.5, -17.506, 17.084], [6.5, -16.063, 17.101], [5.251, -15.341, 17.092], [5.251, -13.898, 17.098], [4.002, -13.176, 17.081], [4.0, -11.734, 17.092], [5.62, -12.989, 13.528], [3.438, -11.365, 13.529], [1.245, -9.74, 13.527], [-0.941, -8.112, 13.529], [5.932, -10.279, 13.527], [3.744, -8.656, 13.528], [1.559, -7.036, 13.529], [-0.625, -5.41, 13.528], [6.248, -7.575, 13.529], [4.06, -5.952, 13.525], [1.875, -4.327, 13.528], [-0.318, -2.708, 13.529], [6.56, -4.873, 13.528], [4.37, -3.246, 13.529], [2.185, -1.62, 13.528], [-0.001, -0.001, 13.528], [4.686, -14.25, 11.343], [2.499, -12.627, 11.343], [0.312, -11.003, 11.343], [6.873, -15.874, 11.343], [4.999, -11.544, 11.343], [2.812, -9.921, 11.343], [0.625, -8.298, 11.343], [7.186, -13.168, 11.343], [5.311, -8.839, 11.343], [3.124, -7.215, 11.343], [0.937, -5.592, 11.343], [7.498, -10.462, 11.343], [5.624, -6.133, 11.343], [3.437, -4.51, 11.343], [1.25, -2.886, 11.343], [7.811, -7.756, 11.343], [4.999, -4.69, 9.172], [2.812, -3.066, 9.172], [0.625, -1.443, 9.172], [7.186, -6.313, 9.172], [4.062, -12.807, 9.172], [1.875, -11.184, 9.172], [-0.312, -9.56, 9.172], [6.249, -14.43, 9.172], [4.374, -10.101, 9.172], [2.187, -8.478, 9.172], [0.0, -6.854, 9.172], [6.561, -11.725, 9.172], [4.686, -7.396, 9.172], [2.499, -5.772, 9.172], [0.312, -4.149, 9.172], [6.873, -9.019, 9.172], [4.062, -5.953, 7.0], [1.875, -4.329, 7.0], [-0.312, -2.706, 7.0], [6.249, -7.576, 7.0], [4.374, -3.247, 7.0], [2.187, -1.623, 7.0], [0.0, 0.0, 7.0], [6.561, -4.87, 7.0], [3.437, -11.364, 7.0], [1.25, -9.74, 7.0], [-0.937, -8.117, 7.0], [5.624, -12.987, 7.0], [3.749, -8.658, 7.0], [1.562, -7.035, 7.0], [-0.625, -5.411, 7.0], [5.936, -10.282, 7.0]]}, "structure_after_dft": {"cell_A": [[-1.25, -10.823, 0.0], [8.748, -6.494, 0.0], [0.0, 0.0, 24.109]], "symbols": ["B", "N", "B", "N", "B", "N", "B", "N", "B", "N", "B", "N", "B", "N", "B", "N", "B", "N", "B", "N", "B", "N", "B", "N", "B", "N", "B", "N", "B", "N", "B", "N", "B", "N", "B", "N", "B", "N", "Ir", "Ir", "Ir", "Ir", "Ir", "Ir", "Ir", "Ir", "Ir", "Ir", "Ir", "Ir", "Ir", "Ir", "Ir", "Ir", "Ir", "Ir", "Ir", "Ir", "Ir", "Ir", "Ir", "Ir", "Ir", "Ir", "Ir", "Ir", "Ir", "Ir", "Ir", "Ir", "Ir", "Ir", "Ir", "Ir", "Ir", "Ir", "Ir", "Ir", "Ir", "Ir", "Ir", "Ir", "Ir", "Ir", "Ir", "Ir", "Ir", "Ir", "Ir", "Ir", "Ir", "Ir", "Ir", "Ir", "Ir", "Ir", "Ir", "Ir", "Ir", "Ir", "Ir", "Ir"], "positions_A": [[1.501, -21.835, 16.983], [1.502, -20.393, 17.001], [0.253, -19.672, 16.98], [0.253, -18.227, 16.968], [-0.998, -17.507, 16.97], [-0.998, -16.064, 16.989], [5.251, -24.0, 16.985], [5.251, -22.558, 17.003], [4.002, -21.836, 16.985], [4.003, -20.394, 16.992], [2.752, -19.672, 16.987], [2.752, -18.229, 16.997], [1.503, -17.506, 16.98], [1.502, -16.063, 16.997], [0.252, -15.342, 16.986], [0.253, -13.9, 17.0], [-0.996, -13.177, 16.984], [-0.998, -11.733, 16.994], [6.5, -21.836, 16.985], [6.502, -20.392, 16.984], [5.252, -19.672, 16.971], [5.25, -18.229, 16.966], [4.0, -17.507, 16.98], [4.002, -16.064, 16.998], [2.752, -15.344, 16.982], [2.753, -13.9, 16.969], [1.502, -13.178, 16.978], [1.501, -11.736, 16.993], [0.252, -11.013, 16.99], [0.254, -9.57, 16.997], [-0.997, -8.85, 16.985], [-0.997, -7.407, 16.982], [6.501, -17.506, 16.978], [6.5, -16.064, 17.0], [5.251, -15.342, 16.988], [5.252, -13.898, 16.992], [4.003, -13.177, 16.971], [4.0, -11.734, 16.981], [5.623, -12.99, 13.577], [3.439, -11.365, 13.58], [1.247, -9.74, 13.577], [-0.939, -8.114, 13.579], [5.933, -10.28, 13.577], [3.748, -8.658, 13.576], [1.562, -7.037, 13.582], [-0.623, -5.41, 13.578], [6.249, -7.574, 13.583], [4.061, -5.952, 13.576], [1.874, -4.328, 13.576], [-0.315, -2.707, 13.579], [6.561, -4.871, 13.576], [4.371, -3.246, 13.582], [2.188, -1.621, 13.578], [0.0, -0.002, 13.577], [4.686, -14.25, 11.409], [2.499, -12.627, 11.409], [0.312, -11.003, 11.409], [6.873, -15.874, 11.409], [4.999, -11.544, 11.409], [2.812, -9.921, 11.409], [0.625, -8.298, 11.409], [7.186, -13.168, 11.409], [5.311, -8.839, 11.409], [3.124, -7.215, 11.409], [0.937, -5.592, 11.409], [7.498, -10.462, 11.409], [5.624, -6.133, 11.409], [3.437, -4.51, 11.409], [1.25, -2.886, 11.409], [7.811, -7.756, 11.409], [4.999, -4.69, 9.234], [2.812, -3.066, 9.234], [0.625, -1.443, 9.234], [7.186, -6.313, 9.234], [4.062, -12.807, 9.234], [1.875, -11.184, 9.234], [-0.312, -9.56, 9.234], [6.249, -14.43, 9.234], [4.374, -10.101, 9.234], [2.187, -8.478, 9.234], [0.0, -6.854, 9.234], [6.561, -11.725, 9.234], [4.686, -7.396, 9.234], [2.499, -5.772, 9.234], [0.312, -4.149, 9.234], [6.873, -9.019, 9.234], [4.062, -5.953, 7.066], [1.875, -4.329, 7.066], [-0.312, -2.706, 7.066], [6.249, -7.576, 7.066], [4.374, -3.247, 7.066], [2.187, -1.623, 7.066], [0.0, 0.0, 7.066], [6.561, -4.87, 7.066], [3.437, -11.364, 7.066], [1.25, -9.74, 7.066], [-0.937, -8.117, 7.066], [5.624, -12.987, 7.066], [3.749, -8.658, 7.066], [1.562, -7.035, 7.066], [-0.625, -5.411, 7.066], [5.936, -10.282, 7.066]]}}, {"contact_thickness": "5 planes", "contact_strains": [0.0048, 0.0048], "area_A2": 102.79, "weight": 0.5, "values": {"electron_barrier_eV": 3.71, "hole_barrier_eV": 1.911, "work_function_of_slab_underside_eV": 5.642, "vacuum_level_change_on_adding_sheet_eV": -0.863, "rigid_work_of_separation_J_per_m2": 0.463, "spacing_between_outer_planes_A": 3.422}, "largest_force_eV_per_A": 0.002, "structure_from_learned_potential": {"cell_A": [[-1.25, -10.823, 0.0], [8.748, -6.494, 0.0], [0.0, 0.0, 26.358]], "symbols": ["B", "N", "B", "N", "B", "N", "B", "N", "B", "N", "B", "N", "B", "N", "B", "N", "B", "N", "B", "N", "B", "N", "B", "N", "B", "N", "B", "N", "B", "N", "B", "N", "B", "N", "B", "N", "B", "N", "Ir", "Ir", "Ir", "Ir", "Ir", "Ir", "Ir", "Ir", "Ir", "Ir", "Ir", "Ir", "Ir", "Ir", "Ir", "Ir", "Ir", "Ir", "Ir", "Ir", "Ir", "Ir", "Ir", "Ir", "Ir", "Ir", "Ir", "Ir", "Ir", "Ir", "Ir", "Ir", "Ir", "Ir", "Ir", "Ir", "Ir", "Ir", "Ir", "Ir", "Ir", "Ir", "Ir", "Ir", "Ir", "Ir", "Ir", "Ir", "Ir", "Ir", "Ir", "Ir", "Ir", "Ir", "Ir", "Ir", "Ir", "Ir", "Ir", "Ir", "Ir", "Ir", "Ir", "Ir", "Ir", "Ir", "Ir", "Ir", "Ir", "Ir", "Ir", "Ir", "Ir", "Ir", "Ir", "Ir", "Ir", "Ir", "Ir", "Ir"], "positions_A": [[1.501, -21.835, 19.336], [1.502, -20.392, 19.35], [0.253, -19.671, 19.334], [0.252, -18.226, 19.331], [-0.998, -17.506, 19.329], [-0.998, -16.063, 19.345], [5.252, -24.0, 19.342], [5.251, -22.557, 19.358], [4.002, -21.836, 19.343], [4.003, -20.393, 19.347], [2.752, -19.671, 19.342], [2.752, -18.227, 19.353], [1.503, -17.505, 19.339], [1.503, -16.062, 19.353], [0.252, -15.342, 19.341], [0.253, -13.899, 19.351], [-0.996, -13.177, 19.338], [-0.998, -11.733, 19.349], [6.501, -21.835, 19.342], [6.502, -20.392, 19.342], [5.252, -19.672, 19.33], [5.251, -18.228, 19.328], [4.001, -17.506, 19.338], [4.002, -16.063, 19.353], [2.752, -15.342, 19.34], [2.753, -13.898, 19.331], [1.502, -13.178, 19.334], [1.502, -11.735, 19.348], [0.252, -11.012, 19.345], [0.254, -9.569, 19.35], [-0.997, -8.849, 19.338], [-0.997, -7.406, 19.34], [6.501, -17.505, 19.333], [6.501, -16.063, 19.35], [5.251, -15.341, 19.341], [5.252, -13.897, 19.346], [4.002, -13.176, 19.33], [4.001, -11.733, 19.34], [5.621, -12.99, 15.755], [3.438, -11.366, 15.757], [1.245, -9.742, 15.755], [-0.94, -8.114, 15.757], [5.932, -10.28, 15.755], [3.744, -8.657, 15.756], [1.559, -7.036, 15.757], [-0.625, -5.411, 15.756], [6.248, -7.576, 15.757], [4.06, -5.953, 15.752], [1.876, -4.328, 15.755], [-0.317, -2.708, 15.757], [6.56, -4.874, 15.755], [4.371, -3.247, 15.757], [2.186, -1.622, 15.756], [-0.001, -0.002, 15.755], [4.686, -14.25, 13.586], [2.499, -12.627, 13.586], [0.312, -11.003, 13.586], [6.873, -15.874, 13.586], [4.999, -11.544, 13.586], [2.812, -9.921, 13.586], [0.625, -8.298, 13.586], [7.186, -13.168, 13.586], [5.311, -8.839, 13.586], [3.124, -7.215, 13.586], [0.937, -5.592, 13.586], [7.498, -10.462, 13.586], [5.624, -6.133, 13.586], [3.437, -4.51, 13.586], [1.25, -2.886, 13.586], [7.811, -7.756, 13.586], [4.999, -4.69, 11.376], [2.812, -3.066, 11.376], [0.625, -1.443, 11.376], [7.186, -6.313, 11.376], [4.062, -12.807, 11.376], [1.875, -11.184, 11.376], [-0.312, -9.56, 11.376], [6.249, -14.43, 11.376], [4.374, -10.101, 11.376], [2.187, -8.478, 11.376], [0.0, -6.854, 11.376], [6.561, -11.725, 11.376], [4.686, -7.396, 11.376], [2.499, -5.772, 11.376], [0.312, -4.149, 11.376], [6.873, -9.019, 11.376], [4.062, -5.953, 9.16], [1.875, -4.329, 9.16], [-0.312, -2.706, 9.16], [6.249, -7.576, 9.16], [4.374, -3.247, 9.16], [2.187, -1.623, 9.16], [0.0, 0.0, 9.16], [6.561, -4.87, 9.16], [3.437, -11.364, 9.16], [1.25, -9.74, 9.16], [-0.937, -8.117, 9.16], [5.624, -12.987, 9.16], [3.749, -8.658, 9.16], [1.562, -7.035, 9.16], [-0.625, -5.411, 9.16], [5.936, -10.282, 9.16], [3.124, -7.215, 7.0], [0.937, -5.592, 7.0], [7.498, -10.462, 7.0], [5.311, -8.839, 7.0], [3.437, -4.51, 7.0], [1.25, -2.886, 7.0], [7.811, -7.756, 7.0], [5.624, -6.133, 7.0], [2.499, -12.627, 7.0], [0.312, -11.003, 7.0], [6.873, -15.874, 7.0], [4.686, -14.25, 7.0], [2.812, -9.921, 7.0], [0.625, -8.298, 7.0], [7.186, -13.168, 7.0], [4.999, -11.544, 7.0]]}, "structure_after_dft": {"cell_A": [[-1.25, -10.823, 0.0], [8.748, -6.494, 0.0], [0.0, 0.0, 26.358]], "symbols": ["B", "N", "B", "N", "B", "N", "B", "N", "B", "N", "B", "N", "B", "N", "B", "N", "B", "N", "B", "N", "B", "N", "B", "N", "B", "N", "B", "N", "B", "N", "B", "N", "B", "N", "B", "N", "B", "N", "Ir", "Ir", "Ir", "Ir", "Ir", "Ir", "Ir", "Ir", "Ir", "Ir", "Ir", "Ir", "Ir", "Ir", "Ir", "Ir", "Ir", "Ir", "Ir", "Ir", "Ir", "Ir", "Ir", "Ir", "Ir", "Ir", "Ir", "Ir", "Ir", "Ir", "Ir", "Ir", "Ir", "Ir", "Ir", "Ir", "Ir", "Ir", "Ir", "Ir", "Ir", "Ir", "Ir", "Ir", "Ir", "Ir", "Ir", "Ir", "Ir", "Ir", "Ir", "Ir", "Ir", "Ir", "Ir", "Ir", "Ir", "Ir", "Ir", "Ir", "Ir", "Ir", "Ir", "Ir", "Ir", "Ir", "Ir", "Ir", "Ir", "Ir", "Ir", "Ir", "Ir", "Ir", "Ir", "Ir", "Ir", "Ir", "Ir", "Ir"], "positions_A": [[1.502, -21.835, 19.213], [1.503, -20.392, 19.231], [0.254, -19.671, 19.21], [0.254, -18.226, 19.198], [-0.997, -17.506, 19.2], [-0.998, -16.064, 19.22], [5.252, -23.999, 19.216], [5.252, -22.557, 19.235], [4.003, -21.836, 19.216], [4.004, -20.393, 19.223], [2.753, -19.671, 19.218], [2.753, -18.228, 19.228], [1.504, -17.505, 19.211], [1.503, -16.063, 19.229], [0.253, -15.342, 19.217], [0.254, -13.899, 19.231], [-0.995, -13.176, 19.214], [-0.997, -11.732, 19.223], [6.501, -21.836, 19.217], [6.504, -20.392, 19.215], [5.253, -19.672, 19.202], [5.251, -18.228, 19.195], [4.001, -17.506, 19.21], [4.003, -16.064, 19.229], [2.753, -15.343, 19.213], [2.754, -13.899, 19.199], [1.503, -13.178, 19.208], [1.502, -11.735, 19.222], [0.254, -11.012, 19.219], [0.255, -9.57, 19.226], [-0.996, -8.849, 19.214], [-0.996, -7.406, 19.212], [6.502, -17.505, 19.207], [6.502, -16.063, 19.23], [5.252, -15.341, 19.218], [5.253, -13.897, 19.223], [4.004, -13.176, 19.202], [4.001, -11.733, 19.211], [5.624, -12.99, 15.793], [3.44, -11.365, 15.796], [1.248, -9.741, 15.793], [-0.939, -8.114, 15.795], [5.934, -10.281, 15.793], [3.749, -8.658, 15.792], [1.562, -7.038, 15.799], [-0.622, -5.41, 15.793], [6.25, -7.574, 15.799], [4.062, -5.952, 15.791], [1.875, -4.329, 15.792], [-0.315, -2.708, 15.795], [6.562, -4.871, 15.792], [4.371, -3.246, 15.798], [2.188, -1.621, 15.793], [0.001, -0.002, 15.793], [4.686, -14.25, 13.634], [2.499, -12.627, 13.634], [0.312, -11.003, 13.634], [6.873, -15.874, 13.634], [4.999, -11.544, 13.634], [2.812, -9.921, 13.634], [0.625, -8.298, 13.634], [7.186, -13.168, 13.634], [5.311, -8.839, 13.634], [3.124, -7.215, 13.634], [0.937, -5.592, 13.634], [7.498, -10.462, 13.634], [5.624, -6.133, 13.634], [3.437, -4.51, 13.634], [1.25, -2.886, 13.634], [7.811, -7.756, 13.634], [4.999, -4.69, 11.434], [2.812, -3.066, 11.434], [0.625, -1.443, 11.434], [7.186, -6.313, 11.434], [4.062, -12.807, 11.434], [1.875, -11.184, 11.434], [-0.312, -9.56, 11.434], [6.249, -14.43, 11.434], [4.374, -10.101, 11.434], [2.187, -8.478, 11.434], [0.0, -6.854, 11.434], [6.561, -11.725, 11.434], [4.686, -7.396, 11.434], [2.499, -5.772, 11.434], [0.312, -4.149, 11.434], [6.873, -9.019, 11.434], [4.062, -5.953, 9.23], [1.875, -4.329, 9.23], [-0.312, -2.706, 9.23], [6.249, -7.576, 9.23], [4.374, -3.247, 9.23], [2.187, -1.623, 9.23], [0.0, 0.0, 9.23], [6.561, -4.87, 9.23], [3.437, -11.364, 9.23], [1.25, -9.74, 9.23], [-0.937, -8.117, 9.23], [5.624, -12.987, 9.23], [3.749, -8.658, 9.23], [1.562, -7.035, 9.23], [-0.625, -5.411, 9.23], [5.936, -10.282, 9.23], [3.124, -7.215, 7.073], [0.937, -5.592, 7.073], [7.498, -10.462, 7.073], [5.311, -8.839, 7.073], [3.437, -4.51, 7.073], [1.25, -2.886, 7.073], [7.811, -7.756, 7.073], [5.624, -6.133, 7.073], [2.499, -12.627, 7.073], [0.312, -11.003, 7.073], [6.873, -15.874, 7.073], [4.686, -14.25, 7.073], [2.812, -9.921, 7.073], [0.625, -8.298, 7.073], [7.186, -13.168, 7.073], [4.999, -11.544, 7.073]]}}], "notes_on_the_results": {"notes": ["in the first cell, a second start, pressed to 2.2 Å from the contact, found no lower minimum close to it", "in the second cell, a second start, pressed to 2.2 Å from the contact, found no lower minimum close to it"]}, "run_times": ["starting structure from the learned potential PET-MAD, 2 runs (102 to 118 atoms): 39 to 49 s each on 16 vCPUs (AMD EPYC).", "r²SCAN+rVV10 relaxation in our DFT code, 5 runs (102 to 118 atoms): 95 to 1,326 s each on 60 vCPUs (AMD EPYC, Intel Xeon).", "r²SCAN+rVV10 single point in our DFT code, 2 runs (102 to 118 atoms): 121 to 290 s each on 60 vCPUs (AMD EPYC).", "r²SCAN+rVV10 single points on the whole and its two parts in our DFT code, 2 runs (102 to 118 atoms): 88 to 144 s each on 60 vCPUs (AMD EPYC, Intel Xeon)."]}